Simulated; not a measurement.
{"series": "Films of RuAl (CsCl type) with diffuse faces", "what_changes": "the face and the current's direction", "about": "These values are gathered from the members' own records, and the series may have further members that aren't given here. A pair of members is compared in the methods that have both. The methods disagree on it if two put it in opposite orders, each by more than any stated margin, and it's otherwise too close to tell if one is within that margin. Signs are counted likewise. A percentage is null where the mean size is within the margin. Agreement between methods doesn't show that they're right.", "quantities": [{"quantity": "the resistivity at 10 nm and 295 K, in µΩ cm", "methods_and_checks": ["Plane-wave PAW DFT, on perfect crystals, each at its functional's own 0 K lattice. Each film or square line is a flawless single crystal at 295 K, with the bulk's bands, and with walls that are assumed to scatter every electron diffusely. Grain boundaries, liners, surface states and confinement are left out, so the narrowest widths only show that model's limit. It's solved in the relaxation-time approximation, in which each state takes the transport time of the nearest patch of the Fermi surface in the bulk's full Boltzmann solution for scattering by phonons. A mean is over 192 evenly spread orientations, as for long grains in series. This model passed its lab check on elemental metals' films. With diffuse faces the main method differed from 16 measured rises in resistivity of thin single-crystal films, of 6 elemental metals and nearly all from one laboratory, by 39% on average (12 too low), where our limit for passing is 50%, and gave about half of the one magnet's. It differed from 12 less certain values by a factor of 1.5 on average. An earlier study of this model missed a stricter limit on more films. Lines are unchecked. No compound has a firm check. The indices count a conventional cell whose a, b and c are 2.98, 2.98 and 2.98 Å."], "members": [{"member": "(001), with the current along [100]", "r²SCAN": 8.54, "PBEsol": 8.36, "RPBE": 9.21, "r²SCAN with spin–orbit coupling": 8.96}, {"member": "(001), with the current at right angles to [100]", "r²SCAN": 8.54, "PBEsol": 8.36, "RPBE": 9.21, "r²SCAN with spin–orbit coupling": 8.96}, {"member": "(110), with the current along [001]", "r²SCAN": 8.69, "PBEsol": 8.51, "RPBE": 9.36, "r²SCAN with spin–orbit coupling": 9.05}, {"member": "(110), with the current at right angles to [001]", "r²SCAN": 10.4, "PBEsol": 10.1, "RPBE": 11.0, "r²SCAN with spin–orbit coupling": 10.7}, {"member": "(111), with the current along [10-1]", "r²SCAN": 9.98, "PBEsol": 9.65, "RPBE": 10.6, "r²SCAN with spin–orbit coupling": 10.3}, {"member": "(111), with the current at right angles to [10-1]", "r²SCAN": 9.98, "PBEsol": 9.65, "RPBE": 10.6, "r²SCAN with spin–orbit coupling": 10.3}], "agreement": {"margin": 0.1, "all methods": {"on_each_member's_sign": {"agree": 6, "disagree": 0}, "on_each_pair's_order": {"agree": 11, "disagree": 0, "too_close_to_tell": 4}}, "PBEsol against r²SCAN": {"on_each_member's_sign": {"agree": 6, "disagree": 0}, "on_each_pair's_order": {"agree": 13, "disagree": 0, "too_close_to_tell": 2}, "mean_difference": -0.25, "mean_absolute_difference_as_percent_of_the_mean_size": 2.7, "mean_absolute_difference_in_changes_between_members_as_percent_of_their_mean_size": 8.9}, "RPBE against r²SCAN": {"on_each_member's_sign": {"agree": 6, "disagree": 0}, "on_each_pair's_order": {"agree": 13, "disagree": 0, "too_close_to_tell": 2}, "mean_difference": 0.642, "mean_absolute_difference_as_percent_of_the_mean_size": 6.9, "mean_absolute_difference_in_changes_between_members_as_percent_of_their_mean_size": 3.7}, "r²SCAN with spin–orbit coupling against r²SCAN": {"on_each_member's_sign": {"agree": 6, "disagree": 0}, "on_each_pair's_order": {"agree": 11, "disagree": 0, "too_close_to_tell": 4}, "mean_difference": 0.357, "mean_absolute_difference_as_percent_of_the_mean_size": 3.8, "mean_absolute_difference_in_changes_between_members_as_percent_of_their_mean_size": 6.3}}}]}